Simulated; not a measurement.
{"formula": "Zr2CuSi4", "space_group": "Cmcm", "property": "Bader charges", "method": {"name": "r²SCAN, with Bader's analysis of the density", "program": "our DFT code", "known_error": "In our tests on over 100 crystals, our DFT code's and VASP's mean charges of an element differed by 0.01 e in the median, and by about 0.3 e at most, in perchlorates, where our DFT code's match a calculation with all the electrons."}, "notes": ["Sites are numbered by element in the order of the structure's list, and are given only where an element's atoms differ by 0.05 e or more.", "A Bader charge is not an oxidation state: in a salt it's usually smaller, and in an alloy it also counts how the atoms share the space.", "Our own script averages the atoms' charges, and gives any maximum of the density on a bond between two like atoms of a non-metal or metalloid to those atoms.", "Electrons between the atoms, as in an electride, count as an atom's unless the density has a maximum there."], "values": {"mean_charges_e": {"Zr": 1.46, "Cu": -0.28, "Si": -0.66}, "charges_of_unlike_sites_e": {"Zr1": 1.43, "Zr2": 1.49, "Si1": -0.63, "Si2": -0.87, "Si3": -0.57, "Si4": -0.57}, "mean_basin_volumes_Å3": {"Zr": 13.7, "Cu": 12.4, "Si": 18.0}}, "structure": {"cell": {"a": 3.692, "b": 32.984, "c": 3.678}, "sites": [["Zr", "4c", 0, 0.047, 0.25], ["Zr", "4c", 0, 0.3232, 0.25], ["Cu", "4c", 0, 0.75, 0.25], ["Si", "4c", 0, 0.2043, 0.25], ["Si", "4c", 0, 0.4765, 0.25], ["Si", "4c", 0, 0.6125, 0.25], ["Si", "4c", 0, 0.8872, 0.25]], "relaxed_in": "r²SCAN", "starting_structure": "a calculated one from the Materials Project"}, "ground_state": {"method": "r²SCAN", "program": "our DFT code", "energy_above_hull_meV_per_atom": 6, "magnetic_order": "none"}, "run_times": {"this_property": ["Our DFT code, r²SCAN single point with Bader charges (14 atoms, 400 k-points): 16 s on 16 vCPUs (Intel Xeon)."]}}